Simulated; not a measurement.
{"formula": "La4NTeSe2", "space_group": "Cmcm", "property": "orbital make-up of the electronic states", "method": {"name": "r²SCAN+rVV10, with Löwdin's projections of the states", "program": "our DFT code", "known_error": "In our tests on 61 crystals, our DFT code and VASP agreed within 0.05 eV on a centre and 1 point on a share nine times in ten, but another choice of orbitals often changes a share by 10 to 60% of itself, and typically moves a centre by 0.1 eV, or by 0.3 for an early metal's d and 0.7 for a metal's p."}, "notes": ["Our DFT code projects the states on free atoms' orbitals, made orthogonal by Löwdin's method, and our own script averages over energy, so counts and shares are approximate.", "A shell's centre is the mean energy of the middle 80% of its filled states, over all its element's atoms, and its marks are the means around their 10% and 90% points. Its count includes its share of the bonds, so a formally empty shell has one too.", "What a shell has below the lowest energy that is counted, as in the 2s bands of N, O and F, is left out, so its count can be short.", "Energies are from the Fermi level, and states are counted down to −12 eV, or −17 for Te 5s. A shell may have gaps between its marks, so its centre is a mean and needn't be a level. Weight in a distant band can pull a mark far out, and the centre too.", "Densities of states are of both spins, and are converged to about 5%, except beside narrow peaks and in dips. Those at the Fermi level are averaged over about 0.1 eV, so beside a steep edge they take in its tail.", "The rest of the states lies in shells that aren't named, such as most elements' outer s, or in no orbital, as between the atoms. Most metals' empty p shells aren't projected on, so their neighbours' counts and shares take in part of that weight.", "The d shell of La is wide enough to take in part of the neighbours' states, so its weight in the filled states and at the Fermi level can be too high.", "The f shell of La is empty in the free atom, so its count is mixed in from other states, and its weight in the filled states and at the Fermi level depends much on the projection.", "These states are calculated without spin–orbit coupling, which would split Se 4p and Te 5p."], "structure": {"cell": {"a": 4.187, "b": 14.229, "c": 15.279}, "sites": [["La", "4a", 0, 0, 0], ["La", "4c", 0, 0.4102, 0.25], ["La", "8f", 0, 0.2746, 0.6278], ["N", "4c", 0, 0.8215, 0.25], ["Te", "4c", 0, 0.0935, 0.25], ["Se", "8f", 0, 0.3613, 0.0574]], "relaxed_in": "r²SCAN+rVV10", "starting_structure": "a calculated one from the Alexandria database"}, "values": {"filled_shells": {"La 5d": {"electrons_per_atom": 1.8, "centre_eV": -2.81, "lower_mark_eV": -4.9, "upper_mark_eV": -0.2}, "La 4f": {"electrons_per_atom": 0.2, "centre_eV": -2.57, "lower_mark_eV": -4.4, "upper_mark_eV": -0.2}, "N 2p": {"electrons_per_atom": 3.8, "centre_eV": -3.0, "lower_mark_eV": -4.1, "upper_mark_eV": -2.4}, "Te 5s": {"electrons_per_atom": 1.6, "centre_eV": -11.92, "lower_mark_eV": -12.1, "upper_mark_eV": -11.8}, "Te 5p": {"electrons_per_atom": 4.5, "centre_eV": -3.63, "lower_mark_eV": -4.5, "upper_mark_eV": -2.6}, "Se 4p": {"electrons_per_atom": 4.4, "centre_eV": -4.28, "lower_mark_eV": -5.0, "upper_mark_eV": -3.4}}, "states_at_the_fermi_level_per_eV_per_atom": 0.68, "mean_states_per_eV_per_atom_in_ranges_from_the_fermi_level": {"−1.5 to 0 eV": 0.25, "−0.3 to 0 eV": 0.59, "0 to 0.3 eV": 0.46, "0 to 1.5 eV": 1.22}, "shares_at_the_fermi_level_percent": {"La 5d": 77, "La 4f": 10, "Se 4p": 3, "N 2p": 2, "Te 5p": 1, "the rest": 8}, "states_at_the_fermi_level_per_eV_per_atom_of_its_element": {"La 5d": 1.04, "La 4f": 0.13, "N 2p": 0.12, "Te 5s": 0.012, "Te 5p": 0.032, "Se 4p": 0.069}}, "ground_state": {"method": "r²SCAN+rVV10", "program": "our DFT code", "energy_above_hull_meV_per_atom": 72, "magnetic_order": "none"}, "notes_on_the_results": {"notes": ["Within 1.5 eV of the Fermi level the density of states, per eV and atom and averaged over about 0.1 eV, is highest (4.56) at the upper end of that range. Unaveraged, it is under 0.002, as in a gap or a very light band, from about −2.12 to −1.12 eV."]}, "run_times": {"this_property": ["Our DFT code, r²SCAN+rVV10 single point with density of states (16 atoms, 243 k-points, 1,280-point k-mesh for the density of states): 2.3 min on 16 vCPUs (Intel Xeon)."]}}